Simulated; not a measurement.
{"formula": "CoAs2", "space_group": "P2_1/c", "property": "point defect", "of": {"defect": "N on As's site", "site": ["As", "4e", 0.1571, 0.1344, 0.8259]}, "method": {"name": "r²SCAN supercell at one k-point, searched from several starting structures in PBEsol, corrected for its size, and set against HSE06's band edges", "program": "VASP 6.6.1, with our DFT code for the band edges and the permittivity, and pydefect 0.10.1 for the correction", "known_error": "This sort of defect wasn't checked systematically, but donors' levels deeper than 0.1 eV were 0.4 eV from measured ones on average, and anion vacancies' 0.6 eV; formation energies were 0.5 eV off for Schottky and Frenkel pairs, nearly all in halides, and a like calculation of neutral oxygen vacancies was 0.8 eV off."}, "notes": ["Aligned by the mean electrostatic potential, HSE06's valence-band top lies 0.24 eV below r²SCAN's, and its conduction-band bottom 0.18 eV below r²SCAN's, whose gap is 0.22 eV with the supercell's settings. Unless it is said below, a deep level stays put while those edges move, so its depth changes by that edge's shift.", "N₂ is taken as no richer than at 1000 K and 1 bar, and all else is at 0 K.", "An electron that might trap itself beside it wasn't sought. Only the nearest neighbours are listed, so longer bonds may be left out. HSE06 may make the gap of a non-magnetic compound of Co far too wide, as it does pyrite's by over 1 eV, so levels may lie nearer one edge or both than is given. The edges' error also passes into the formation energies of charged states, and of those with a shallow or localised carrier."], "caution": "Some of these results are doubtful; see the notes after them.", "values": {"host_band_gap_eV": 0.28, "stable_charges": [0], "transition_levels": [], "formation_energy_with_fermi_level_at_valence_band_top_eV": {"0": 3.03}, "formation_energy_with_fermi_level_in_mid_gap_eV": 3.03, "growth_for_these_energies": {"favours_the_defect": "most", "chemical_potentials_from_elements_at_0_K_eV": {"N": -1.03, "As": -0.42}, "in_equilibrium_with": ["elemental Co", "N₂ gas at 1000 K and 1 bar"]}}, "structure": {"cell": {"a": 5.886, "b": 5.847, "c": 5.937, "beta": 115.78}, "sites": [["Co", "4e", 0.2286, 0.0012, 0.2157], ["As", "4e", 0.1571, 0.1344, 0.8259], ["As", "4e", 0.3459, 0.6324, 0.1335]], "relaxed_in": "r²SCAN", "starting_structure": "a measured one from the Crystallography Open Database"}, "ground_state": {"method": "r²SCAN", "program": "our DFT code", "energy_above_hull_meV_per_atom": 0, "magnetic_order": "none"}, "notes_on_the_results": {"notes": ["Charges from +2 to −2 were calculated, in a supercell of 72 atoms whose images lie 10.7 Å apart. There, at one mean-value k-point, away from Γ, VASP relaxed 14 defect structures with PBEsol, and then, with r²SCAN, the best at each charge that the defect held. A relaxation stops, often at its first step in the second functional, once it is predicted to gain under 4 meV more in the first or 8 meV in the second, and that gain is counted. One that runs out of steps may have up to 50 meV left. The size correction (after Kumagai and Oba) uses a static permittivity of 32 to 39 by axis, from our DFT code's perturbation theory with r²SCAN. That functional gives this crystal a direct gap of only 0.30 eV, so the permittivity is a rough one, from a coarse k-mesh that avoids the points of high symmetry. Of two sites it is on the one that is lowest at a charge of 0, by 0.68 eV in PBEsol. Its other charges were started only there, and on another site its levels may differ.", "The defect is neutral at every Fermi level, with no level in the gap.", "At a charge of 0, it has 3 Co at 1.98 to 2.35 Å and 1 As at 2.07 Å, where As had 3 Co at 2.31 Å and 1 As at 2.47 Å.", "The remaining notes are on the crystal's structure and ground state.", "In r²SCAN, a gap as narrow as this crystal's is often half the real one, or less."]}, "run_times": {"this_property": ["Our DFT code, r²SCAN single point (12 atoms, 48 k-points): 10 s on 4 vCPUs (AMD EPYC).", "Our DFT code, HSE06 single point with band energies, 2 runs (12 atoms, 96 k-points): 3.5 min (bands at 5 k-points) and 4.3 min (bands at 7 k-points) on 16 vCPUs (AMD EPYC).", "Our DFT code, r²SCAN single point with band energies (12 atoms, 5×5×5 k-mesh, bands at 4 k-points): 11 s on 4 vCPUs (AMD EPYC).", "Our DFT code, r²SCAN DFPT permittivity and Born charges with their ground state (12 atoms, 48 k-points): 5.2 min on 16 vCPUs (AMD EPYC).", "Our DFT code, r²SCAN DFPT Γ-point phonons with their ground state (12 atoms, 48 k-points): 21 min on 16 vCPUs (AMD EPYC).", "pydefect, finite-size charge corrections, 12 runs: 2 to 3 s each on 4 vCPUs (Intel Xeon), summing to 25 s.", "Its runs, timed or not, include those on the perfect crystal, and any on an element, but not those behind its hull of competing phases."]}}